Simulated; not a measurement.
{"formula": "Zn2Cr3O8", "space_group": "P-1", "property": "electric field gradients and quadrupole couplings", "method": {"name": "r²SCAN+U (U = 1 eV on Cr)", "program": "dft", "known_error": "In our tests on 74 crystals, none a known magnet or with a U, 83 quadrupole couplings lay typically 10% from the measured ones, but small ones can be far off, and in four salts with nearly degenerate d orbitals Fe's Mössbauer splittings were mostly 1.6 to 3 times too large."}, "notes": ["The gradients are for atoms at rest. Vzz is the tensor's principal value of largest size. A coupling is the size of eQVzz/h, for the isotope's tabulated quadrupole moment Q (Stone, IAEA, INDC(NDS)-0833, 2021). A site's number counts its element's sites in the structure's order.", "The gradients are those of the magnetic state, whose order, uneven filling of the orbitals or slight distortion can give a site a gradient or an asymmetry that the structure's symmetry forbids. Where it makes a site's atoms differ, the largest is given. An NQR line leaves out the hyperfine field of that order, which would split it.", "The remaining notes are on the crystal's structure and ground state.", "r²SCAN+U can choose the wrong magnetic order, or give one to a crystal that really has none.", "With a U, an order of the d orbitals can distort a crystal far more than it really does."], "caution": "Some of these results are doubtful; see the notes after them.", "structure": {"cell": {"a": 4.978, "b": 5.828, "c": 5.841, "alpha": 60.27, "beta": 71.6, "gamma": 89.42}, "sites": [["Zn", "2i", 0.1471, 0.6863, 0.6256], ["Cr", "1a", 0, 0, 0], ["Cr", "2i", 0.4874, 0.2597, 0.0039], ["O", "2i", 0.2451, 0.8626, 0.8047], ["O", "2i", 0.2544, 0.8916, 0.2193], ["O", "2i", 0.2638, 0.335, 0.7864], ["O", "2i", 0.2831, 0.3824, 0.2215]], "relaxed_in": "r²SCAN+U (U = 1 eV on Cr)", "starting_structure": "a calculated one from the Alexandria database"}, "values": {"sites": {"Zn": {"Vzz_1e21_V_per_m2": 3.4, "asymmetry": 0.93, "Vzz_axis": "at 75° to its shortest bond (to O)", "isotope": "67Zn", "quadrupole_coupling_size_MHz": 10.0, "highest_NQR_line_MHz": 2.68}, "Cr1": {"Vzz_1e21_V_per_m2": 6.11, "asymmetry": 0.7, "isotope": "53Cr", "quadrupole_coupling_size_MHz": 22.2, "highest_NQR_line_MHz": 11.9}, "Cr2": {"Vzz_1e21_V_per_m2": -5.57, "asymmetry": 0.74, "isotope": "53Cr", "quadrupole_coupling_size_MHz": 20.2, "highest_NQR_line_MHz": 11.0}, "O1": {"Vzz_1e21_V_per_m2": 2.67, "asymmetry": 0.7, "isotope": "17O", "quadrupole_coupling_size_MHz": 1.66, "highest_NQR_line_MHz": 0.46}, "O2": {"Vzz_1e21_V_per_m2": 2.47, "asymmetry": 0.6, "isotope": "17O", "quadrupole_coupling_size_MHz": 1.53, "highest_NQR_line_MHz": 0.433}, "O3": {"Vzz_1e21_V_per_m2": -3.74, "asymmetry": 0.5, "isotope": "17O", "quadrupole_coupling_size_MHz": 2.31, "highest_NQR_line_MHz": 0.664}, "O4": {"Vzz_1e21_V_per_m2": 2.69, "asymmetry": 0.99, "isotope": "17O", "quadrupole_coupling_size_MHz": 1.67, "highest_NQR_line_MHz": 0.442}}}, "ground_state": {"method": "r²SCAN+U", "program": "dft", "energy_above_hull_meV_per_atom": 81, "magnetic_order": "ferromagnetic"}, "notes_on_the_results": {"notes": ["Where the asymmetry is near 1, Vzz's sign and axis say little.", "The remaining notes are on the crystal's structure and ground state.", "The crystal's relaxation began in space group C2/m with 13 atoms in the primitive cell, and didn't keep that symmetry.", "Another structure of this formula, one from the Materials Project in space group P6_3mc, lies 10 meV per atom below the crystal.", "The electrons with a U may settle in several states, and this is the lowest that a search found in this cell.", "In our tests on oxides of tetravalent or pentavalent Cr, so narrow a gap in r²SCAN with a U was typically a quarter of HSE06's. So it may be several times too narrow, though the only one that we could set against measurement was too wide."]}, "run_times": {"this_property": ["r²SCAN+U single point with electric field gradients (13 atoms, 384 k-points, spin-polarised): 43 s on 16 vCPUs (AMD EPYC)."]}}